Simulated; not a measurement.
{"material": "GaN with Sc on 33.3% of the cation sites, stress-free", "wanted": "its permittivity, stiffness and piezoelectric constants", "series": ["GaN with n Sc on cation sites, in a cell of 48 formula units, stress-free: the number n changes", "GaN with 16 X on cation sites, in a cell of 48 formula units, stress-free: the element X changes", "GaN with 16 Sc on cation sites, in a cell of 48 formula units, stress-free: the dopants' arrangement changes"], "method": "Plane-wave PAW DFT in our DFT code, at 0 K, in a neutral periodic cell of 48 formula units, Ga32Sc16N48, with a smooth cutoff centred at 570 eV (510 in HSE06). Structures were searched with the learned potential PET-MAD, and relaxed on the forces of r²SCAN+rVV10. The cations are in one fixed quasi-random arrangement. The cell's a and c are relaxed, and it keeps its hexagonal shape. Values in r²SCAN, PBEsol, LDA and HSE06 are each relaxed again in that functional, on its own lattice. Gaps are between the last filled and the first empty level on four k-points that include Γ, after a search for lower electronic states. Optical permittivities and Born charges are by perturbation theory, on k-points that our DFT code refines. The ions' harmonic response, the stiffness and the Berry phases are by finite differences on a shifted 2×2×2 k-mesh, and in HSE06 on those four points.", "definitions": "Permittivities are relative and at fixed strain, stiffnesses are at fixed field, and piezoelectric constants are the proper ones. All are those of one domain, with no part from moving walls, hopping defects or a change of phase. Axis 3 is c, from a cation to the anion that it bonds along c, and the tensors are averaged about it. d33f = e33/C33 and e31f = e31 − e33·C13/C33 are a clamped film's, kt² = e33²/(e33² + ε₀·ε33·C33), and the sound speed is the longitudinal one at open circuit. The effective polar frequency is that at which one vibration with all the Born charges' strength would give the ions' part of the permittivity. The shifts are means along axis 3, for a field or a strain along it, and linearity is tested only there. Coordinations are Hoppe's effective ones.", "known_errors": ["Mean errors of r²SCAN+rVV10 against measurements at room temperature, with marks that were set beforehand: undoped wurtzites' stiffness, 5% on 15 values (mark 10%); undoped wurtzites' piezoelectric constants, 17% on 6 values (mark 20%); undoped wurtzites' static permittivity, 8% on 5 values (mark 15%); d33 in wurtzite alloys other than AlScN, 57% on 4 values (mark 30%), which misses; their gain in d33, 37% on 6 changes with doping (mark 50%); wurtzites' optical permittivity, 12% on 11 values (mark 10%) and 37% on 5 changes with doping (mark 50%), which misses.", "For GaN alone, the sizes were off by these amounts: static permittivity +0 to +1% (2 values); stiffness −2 to +5% (5 values); optical permittivity +1% (1 value).", "Most alloys' measured values are films' or resonators', and laboratories differ by up to about half, so that error may not all be the method's. Strained films, GaN's piezoelectric constants and hosts other than AlN, GaN and ZnO weren't checked against measurements.", "Against denser k-meshes, in three alloys, the semilocal permittivities, stiffnesses and e33 moved by 0.2% at most, and the shears' e by under 2%.", "In 8 polar cells VASP, along our DFT code's patterns of shifts, differed on average by 12.6% in the ions' part of ε33, 1.2% in e33 and 0.3% in C33.", "In 12 nitride alloys, the standard deviation between two or three quasi-random arrangements was 0 to 8% in e33, 1 to 12% in d33f and 0 to 5% in ε33."], "phases": {"wurtzite": {"static_permittivity_33": {"r²SCAN+rVV10": 13.15, "r²SCAN": 13.19, "PBEsol": 13.89, "LDA": 13.53, "HSE06": 12.72}, "static_permittivity_11": {"r²SCAN+rVV10": 10.64, "r²SCAN": 10.71, "PBEsol": 11.26, "LDA": 10.95, "HSE06": 10.28}, "optical_permittivity_33": {"r²SCAN+rVV10": 5.92, "r²SCAN": 5.91, "PBEsol": 6.46, "LDA": 6.36, "HSE06": 5.51}, "optical_permittivity_11": {"r²SCAN+rVV10": 5.75, "r²SCAN": 5.73, "PBEsol": 6.23, "LDA": 6.15, "HSE06": 5.36}, "e33_C_per_m2": {"r²SCAN+rVV10": 1.75, "r²SCAN": 1.64, "PBEsol": 1.71, "LDA": 1.82, "HSE06": 1.66}, "e31_C_per_m2": {"r²SCAN+rVV10": -0.56, "r²SCAN": -0.52, "PBEsol": -0.54, "LDA": -0.58, "HSE06": -0.52}, "e15_C_per_m2": {"r²SCAN+rVV10": -0.26, "r²SCAN": -0.24, "PBEsol": -0.25, "LDA": -0.28, "HSE06": -0.24}, "d33_pm_per_V": {"r²SCAN+rVV10": 12.9, "r²SCAN": 11.6, "PBEsol": 13.4, "LDA": 14.1, "HSE06": 11.5}, "d31_pm_per_V": {"r²SCAN+rVV10": -5.1, "r²SCAN": -4.6, "PBEsol": -5.3, "LDA": -5.6, "HSE06": -4.5}, "d15_pm_per_V": {"r²SCAN+rVV10": -3.3, "r²SCAN": -3.0, "PBEsol": -3.5, "LDA": -3.6, "HSE06": -2.9}, "d33f_pm_per_V": {"r²SCAN+rVV10": 7.48, "r²SCAN": 6.94, "PBEsol": 7.69, "LDA": 7.87, "HSE06": 6.92}, "e31f_C_per_m2": {"r²SCAN+rVV10": -1.5, "r²SCAN": -1.36, "PBEsol": -1.47, "LDA": -1.61, "HSE06": -1.37}, "thickness_coupling_kt2_percent": {"r²SCAN+rVV10": 10.1, "r²SCAN": 8.9, "PBEsol": 9.6, "LDA": 10.7, "HSE06": 9.3}, "C33_GPa": {"r²SCAN+rVV10": 234, "r²SCAN": 236, "PBEsol": 222, "LDA": 232, "HSE06": 239}, "C11_GPa": {"r²SCAN+rVV10": 287, "r²SCAN": 285, "PBEsol": 273, "LDA": 289, "HSE06": 292}, "C12_GPa": {"r²SCAN+rVV10": 143, "r²SCAN": 138, "PBEsol": 137, "LDA": 148, "HSE06": 139}, "C13_GPa": {"r²SCAN+rVV10": 125, "r²SCAN": 121, "PBEsol": 120, "LDA": 130, "HSE06": 122}, "C44_GPa": {"r²SCAN+rVV10": 78, "r²SCAN": 78, "PBEsol": 73, "LDA": 76, "HSE06": 81}, "sound_speed_along_c_km_per_s": {"r²SCAN+rVV10": 7.12, "r²SCAN": 7.13, "PBEsol": 6.93, "LDA": 7.02, "HSE06": 7.2}, "gap_eV": {"r²SCAN+rVV10": 2.93, "r²SCAN": 2.94, "PBEsol": 2.49, "LDA": 2.68, "HSE06": 3.72}, "lattice_constants_A": {"r²SCAN+rVV10": [3.299, 5.19], "r²SCAN": [3.304, 5.208], "PBEsol": [3.299, 5.192], "LDA": [3.27, 5.142], "HSE06": [3.304, 5.202]}, "what_explains_them_in_r²SCAN+rVV10": {"c_over_a": 1.573, "mean_u": 0.3864, "least_and_most_buckling_of_a_column_A": [0.46, 0.65], "volume_per_cation_site_A3": 24.46, "density_g_per_cm3": 5.123, "by_element": {"Ga": {"coordination": 4.0, "bond_A": 1.959, "bader_charge_e": 1.64, "born_charge_11_33_e": [2.71, 2.81], "shift_against_N_pm_per_MV_per_cm": 0.28, "shift_against_N_pm_per_percent_of_strain": 0.85}, "Sc": {"coordination": 4.0, "bond_A": 2.077, "bader_charge_e": 1.89, "born_charge_11_33_e": [3.03, 3.29], "shift_against_N_pm_per_MV_per_cm": 0.41, "shift_against_N_pm_per_percent_of_strain": 2.25}, "N": {"coordination": 3.9, "bond_A": 1.991, "bader_charge_e": -1.73, "born_charge_11_33_e": [-2.82, -2.97]}}, "largest_shear_stress_that_the_held_shape_leaves_GPa": 0.3, "effective_polar_frequency_11_33_per_cm": [540, 468], "ions'_part_of_the_permittivity_33": {"linear": 7.23, "between fields of ±1 MV/cm": 7.23}, "with_the_ions_clamped": {"e33_C_per_m2": -0.88, "C33_GPa": 359}, "ions'_part_of_e33_C_per_m2": {"linear": 2.63, "between strains of ±0.5%": 2.62}}}}, "changes": {"from": "GaN, stress-free", "the wurtzite phase's static permittivity along c": {"r²SCAN+rVV10": 2.61, "r²SCAN": 2.56, "PBEsol": 2.7, "LDA": 2.83, "HSE06": 2.44, "methods_agree_on_the_sign": "yes"}, "the wurtzite phase's e33, in C/m²": {"r²SCAN+rVV10": 0.96, "r²SCAN": 0.91, "PBEsol": 0.96, "LDA": 1.01, "HSE06": 0.89, "methods_agree_on_the_sign": "yes"}, "the wurtzite phase's d33 with its plane clamped, in pm/V": {"r²SCAN+rVV10": 5.52, "r²SCAN": 5.12, "PBEsol": 5.73, "LDA": 5.89, "HSE06": 5.0, "methods_agree_on_the_sign": "yes"}, "the wurtzite phase's thickness coupling kt², in %": {"r²SCAN+rVV10": 8.5, "r²SCAN": 7.5, "PBEsol": 8.1, "LDA": 9.0, "HSE06": 7.7, "methods_agree_on_the_sign": "yes"}, "the wurtzite phase's C33, in GPa": {"r²SCAN+rVV10": -170, "r²SCAN": -163, "PBEsol": -160, "LDA": -177, "HSE06": -162, "methods_agree_on_the_sign": "yes"}}, "r²SCAN+rVV10_structure_of_the_wurtzite_phase": {"cell_A": [[9.897, 0.0, 0.0], [0.0, 11.429, 0.0], [0.0, 0.0, 10.381]], "fractional_positions": {"Ga": "0.9988 0.0081 0.0000; 0.1670 0.2450 0.0002; 0.9982 0.1615 0.2513; 0.9945 0.0052 0.5026; 0.1564 0.2533 0.5017; 0.9957 0.1695 0.7517; 0.1647 0.4145 0.7531; 0.9944 0.6693 0.2555; 0.1588 0.9218 0.2543; 0.9932 0.4963 0.5070; 0.9966 0.6683 0.7466; 0.1614 0.9201 0.7501; 0.3330 0.1680 0.2591; 0.5054 0.4095 0.2571; 0.5084 0.2485 0.5015; 0.3380 0.4969 0.0061; 0.5014 0.7478 0.9988; 0.5080 0.9189 0.2555; 0.5098 0.7500 0.5042; 0.5034 0.9136 0.7476; 0.8328 0.2474 0.0003; 0.6690 0.1620 0.2559; 0.6723 0.9981 0.5036; 0.8325 0.2489 0.5033; 0.6729 0.1649 0.7491; 0.8321 0.4144 0.7515; 0.6613 0.4986 0.9995; 0.8360 0.9193 0.2552; 0.6752 0.5012 0.5043; 0.8306 0.7507 0.5043; 0.6723 0.6684 0.7515; 0.8381 0.9205 0.7482", "Sc": "0.1619 0.4114 0.2419; 0.9976 0.4973 0.9871; 0.1603 0.7545 0.0005; 0.1591 0.7525 0.4947; 0.3321 0.9994 0.0054; 0.5008 0.2532 0.0014; 0.3357 0.9991 0.4861; 0.3298 0.1641 0.7389; 0.5050 0.4178 0.7427; 0.3371 0.6708 0.2434; 0.3323 0.4961 0.4908; 0.3335 0.6677 0.7502; 0.6692 0.0001 0.9960; 0.8312 0.4129 0.2481; 0.8333 0.7542 0.9941; 0.6688 0.6681 0.2485", "N": "0.9976 0.0012 0.1898; 0.1654 0.2349 0.1893; 0.9954 0.1674 0.4405; 0.1509 0.4142 0.4411; 0.9994 0.0060 0.6904; 0.1523 0.2547 0.6894; 0.9992 0.1717 0.9405; 0.1780 0.4097 0.9461; 0.9961 0.5103 0.1859; 0.1569 0.7568 0.2047; 0.9856 0.6586 0.4449; 0.1518 0.9255 0.4401; 0.9986 0.4996 0.7001; 0.1575 0.7555 0.6976; 0.9981 0.6667 0.9321; 0.1572 0.9264 0.9385; 0.3353 0.0002 0.2136; 0.5017 0.2444 0.2040; 0.3315 0.1809 0.4505; 0.5157 0.4123 0.4477; 0.3335 0.9873 0.6891; 0.5113 0.2431 0.6899; 0.3291 0.1680 0.9391; 0.4985 0.4239 0.9414; 0.3433 0.4915 0.1999; 0.5047 0.7628 0.1857; 0.3427 0.6736 0.4461; 0.5164 0.9112 0.4427; 0.3236 0.4955 0.6896; 0.5125 0.7509 0.6915; 0.3357 0.6621 0.9562; 0.4990 0.9074 0.9352; 0.6700 0.0003 0.1980; 0.8335 0.2382 0.1889; 0.6703 0.1628 0.4447; 0.8329 0.4129 0.4493; 0.6699 0.9994 0.6936; 0.8333 0.2502 0.6915; 0.6729 0.1705 0.9359; 0.8200 0.4098 0.9412; 0.6578 0.4946 0.1876; 0.8405 0.7586 0.1942; 0.6702 0.6650 0.4485; 0.8354 0.9165 0.4451; 0.6803 0.5073 0.6913; 0.8343 0.7545 0.6947; 0.6605 0.6614 0.9415; 0.8442 0.9254 0.9342"}}, "run_times": ["one phase's search with PET-MAD, and its r²SCAN+rVV10 relaxations in our DFT code (96 atoms): 135 s on 4 vCPUs (AMD EPYC).", "one phase's search with PET-MAD, and its r²SCAN+rVV10 relaxations in our DFT code (96 atoms): 121 s on 8 vCPUs (AMD EPYC).", "r²SCAN+rVV10 relaxations and responses to fields and strains, for 1 phase, in our DFT code (96 atoms): 126 s on one H200.", "the phases relaxed again in r²SCAN, in our DFT code, with steps from PET-MAD (96 atoms): 78 s on 4 vCPUs (AMD EPYC).", "r²SCAN relaxations and responses to fields and strains, for 1 phase, in our DFT code (96 atoms): 77 s on one H200.", "the phases relaxed again in PBEsol, in our DFT code, with steps from PET-MAD (96 atoms): 58 s on 4 vCPUs (AMD EPYC).", "PBEsol relaxations and responses to fields and strains, for 1 phase, in our DFT code (96 atoms): 70 s on one H100.", "the phases relaxed again in LDA, in our DFT code, with steps from PET-MAD (96 atoms): 64 s on 4 vCPUs (AMD EPYC).", "LDA relaxations and responses to fields and strains, for 1 phase, in our DFT code (96 atoms): 63 s on one H100.", "HSE06 relaxations and responses to fields and strains, for 1 phase, in our DFT code (96 atoms): 199 s on one H200."]}